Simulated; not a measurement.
{"formula": "Sb2AsP", "space_group": "Pm", "property": "electric field gradients and quadrupole couplings", "method": {"name": "r²SCAN+rVV10", "program": "dft", "known_error": "In our tests on 74 crystals, 83 quadrupole couplings of various elements lay typically 10% from the measured ones, and within 25% four times in five, though small ones can be far off."}, "notes": ["The gradients are for atoms at rest. Vzz is the tensor's principal value of largest size. A coupling is the size of eQVzz/h, for the isotope's tabulated quadrupole moment Q (Stone, IAEA, INDC(NDS)-0833, 2021). A site's number counts its element's sites in the structure's order.", "Spin–orbit coupling is left out, which can move the gradients at and beside Sb. In our tests it moved some heavy elements' by next to nothing, and Bi's in Bi₂Se₃ by over half."], "values": {"sites": {"Sb1": {"Vzz_1e21_V_per_m2": -9.6, "asymmetry": 0.41, "isotope": "121Sb", "quadrupole_coupling_size_MHz": 126, "highest_NQR_line_MHz": 36.6}, "Sb2": {"Vzz_1e21_V_per_m2": -9.09, "asymmetry": 0.39, "isotope": "121Sb", "quadrupole_coupling_size_MHz": 119, "highest_NQR_line_MHz": 34.8}, "As": {"Vzz_1e21_V_per_m2": -2.12, "asymmetry": 0.55, "Vzz_axis": "at 60° to its shortest bond (to Sb)", "isotope": "75As", "quadrupole_coupling_size_MHz": 16.0, "highest_NQR_line_MHz": 8.38}, "P": {"Vzz_1e21_V_per_m2": -2.46, "asymmetry": 0.18}}}, "structure": {"cell": {"a": 4.253, "b": 3.992, "c": 5.839, "beta": 95.01}, "sites": [["Sb", "1a", 0, 0, 0], ["Sb", "1b", 0.4889, 0.5, 0.4875], ["As", "1a", 0.9237, 0, 0.5298], ["P", "1b", 0.407, 0.5, 0.0386]], "relaxed_in": "r²SCAN+rVV10", "starting_structure": "a calculated one from the Alexandria database"}, "ground_state": {"method": "r²SCAN+rVV10", "program": "dft", "energy_above_hull_meV_per_atom": 48, "magnetic_order": "none"}, "notes_on_the_results": {"notes": ["By Löwdin's projections, As's p orbital along the axis of Vzz holds 1.20 electrons, and the two across it 1.14 each on average. These counts move charge from anions to cations, so they compare only between sites with like neighbours, and to about 0.03 electron. In our tests an imbalance of under 0.2 electron followed the gradient poorly.", "At Sb1, Sb2 and P, a coarser mesh of k-points may change the gradient by up to a quarter, or by 0.04 × 10²¹ V/m² where it is small."]}, "run_times": {"this_property": ["r²SCAN+rVV10 single point with electric field gradients, 2 runs (4 atoms): 26 s (3,960 k-points) and 53 s (10,400 k-points) on 16 vCPUs (AMD EPYC).", "r²SCAN+rVV10 single point (4 atoms, 2,160 k-points): 16 s on 16 vCPUs (AMD EPYC).", "Together these used 25 vCPU-minutes."]}}